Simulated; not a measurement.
{"formula": "Y2Ni2Se", "space_group": "R-3m", "property": "magnetic ground state among collinear orders", "method": {"name": "r²SCAN", "program": "dft", "known_error": "On metals of V to Ni other than oxides and halides in our tests, it told rightly whether a magnet has a net moment or is an antiferromagnet in 82 of 96, made strong magnets' net moments 14% too large on average, and gave moments to 13 of 22 that have no magnetic order. Its competing phases and elements may have used any of our builds. Put on one zero, their energies agreed within 0.13 meV per atom in nine of ten, but about one magnetic run in fifty ended in another state."}, "notes": ["The moments are spins alone, and a site's is that within a sphere whose radius is about 0.4 of its atom's shortest bond.", "Plain r²SCAN's moments in the antiferromagnetic metals that we tested were about right where the measured ones are large, but 1 to 2 μB too high where those are about 2 μB or less. Plain r²SCAN also gives moments, small or large, to many metals that have no magnetic order."], "caution": "Some of these results are doubtful; see the notes after them.", "structure": {"cell": {"a": 3.935, "c": 22.666}, "sites": [["Y", "6c", 0, 0, 0.4176], ["Ni", "6c", 0, 0, 0.1694], ["Se", "3a", 0, 0, 0]], "relaxed_in": "r²SCAN", "starting_structure": "a calculated one from the Alexandria database"}, "values": {"magnetic_order": "antiferromagnetic", "kind_of_order_is_decided_in_this_method": false, "net_moment_μB_per_formula_unit": 0.0, "site_moments_μB": {"Ni": [0.4, -0.4]}, "list_of_orders": [{"order": "the ground state's order (spins opposed in all of the Ni–Ni pairs at 7.68 Å)", "energy_meV_per_magnetic_atom": -1.2}, {"order": "parallel spins", "energy_meV_per_magnetic_atom": 0}, {"order": "no moments", "energy_meV_per_magnetic_atom": 16.1}]}, "ground_state": {"method": "r²SCAN", "program": "dft", "energy_above_hull_meV_per_atom": 0}, "notes_on_the_results": {"notes": ["By their coarse meshes of k-points, the list's energies can be several meV off.", "The magnetic order is undecided, since the lowest states are too close to rank with confidence. One of them has a net moment of 0.6 μB per formula unit, and the values are for another. Spins are parallel out to 6.82 Å, and opposed in all of the Ni–Ni pairs at 7.68 Å and in all at 7.77 Å. The spins form alternating (001) layers, 7.6 Å apart. DFT often gives a metal weak moments that the real one lacks, so this one's may not be real.", "This is the lowest state found from ten collinear starts. The list's distances and energies, per Ni, are from rougher runs with fewer k-points, on the structure relaxed from parallel spins. With the full k-points, and relaxed only where that promised a gain, this state lies 1.1 meV per Ni below parallel spins. Relaxing this order promised next to no gain, so its structure is the one to which the parallel start relaxed."]}}